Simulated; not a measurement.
{"formula": "SrSF", "space_group": "C2/m", "property": "relaxed structure and formation energy", "method": {"name": "r²SCAN", "program": "dft", "known_error": "On oxides and halides in our tests, it missed measured formation enthalpies by 0.07 eV per atom and volumes by 1% on average. Its competing phases and elements may have used any of our builds. Put on one zero, their energies agreed within 0.13 meV per atom in nine of ten, but about one magnetic run in fifty ended in another state."}, "notes": ["A learned potential took the relaxation's first steps, and DFT finished it. No distortion of lower symmetry was looked for, except any that an order of spins or orbitals brings, so the crystal may be unstable against one.", "The hull is built from a list of measured and predicted phases of these elements, in the same method. Most of those were relaxed by a learned potential and then loosely by DFT, which in a few left the potential's cell as it was.", "The formation energy is relative to fcc Sr (ferromagnetic in r²SCAN, unlike the real metal; the moments lower that metal by about 8 meV per Sr atom), orthorhombic S₈ and F₂ molecules.", "The gap in r²SCAN is typically 20 to 30% too narrow, by our tests."], "values": {"formation_energy_eV_per_atom": -2.928, "energy_above_hull_meV_per_atom": 14, "cohesive_energy_eV_per_atom": 4.8, "band_gap_eV": 3.01, "gap_is_direct": false, "least_direct_gap_eV": 3.13, "density_g_per_cm3": 3.92, "volume_Å3_per_atom": 19.56, "magnetic_order": "none", "dimensions_of_bonding": 3, "is_polar": false, "nearest_neighbours_Å": {"S–S": 2.1, "Sr–F": 2.48}, "neighbours": {"Sr": "4 F (2 at 2.48 and 2 at 2.50 Å) and 5 S at 3.05 to 3.39 Å [1 more S at 4.05 Å]", "S": "1 S at 2.10 Å and 5 Sr at 3.05 to 3.39 Å", "F": "4 Sr (2 at 2.48 and 2 at 2.50 Å)"}, "shortest_distances_of_other_pairs_Å": {"Sr–Sr": 3.95}, "lowest_mixture_of_other_formulas": [{"formula": "SrF2", "space_group": "Fm-3m", "share_of_atoms": 0.5, "formation_energy_eV_per_atom": -4.24, "structure_is_from": "the Materials Project"}, {"formula": "SrS", "space_group": "Fm-3m", "share_of_atoms": 0.333, "formation_energy_eV_per_atom": -2.464, "structure_is_from": "the Materials Project"}, {"formula": "S", "share_of_atoms": 0.167}], "energy_above_that_mixture_meV_per_atom": 14}, "structure": {"cell": {"a": 5.753, "b": 5.816, "c": 7.223, "beta": 103.77}, "sites": [["Sr", "4i", 0.2017, 0, 0.7971], ["S", "4i", 0.3629, 0, 0.3747], ["F", "4g", 0, 0.2409, 0]], "relaxed_in": "r²SCAN", "before_relaxation": {"source": "a guess, made by putting other elements into another crystal's structure, and relaxing or resizing it with learned potentials", "space_group": "C2/m", "cell": {"a": 5.773, "b": 5.821, "c": 7.191, "beta": 103.63}, "sites": [["Sr", "4i", 0.202, 0, 0.7965], ["S", "4i", 0.3618, 0, 0.3748], ["F", "4g", 0, 0.2405, 0]]}}, "notes_on_the_results": {"notes": ["Through its 5 S and 4 F, Sr shares faces with 4 Sr, edges with 8 Sr, and corners with 4 Sr.", "Another structure of this formula, one from Alexandria in space group Cmce, lies 1 meV per atom below the crystal, which counts as a tie, and its volume is about 3% larger.", "The relaxed crystal is itself among the listed phases, one built by analogy with a form of BaSF.", "No moments survive from a start with parallel spins.", "The band gap is indirect, from a point near k = (0.32, 0, 0.31) to a point near k = (0.71, 0, −0.44). The least direct gap lies at a point near k = (0.21, 0, 0.24). Here k is in the reciprocal axes of the conventional cell."]}, "run_times": {"relaxation_and_ground_state": ["The learned potential PET-MAD, first guess at the structure, which DFT may not use (6 atoms): 13 s on 4 vCPUs (AMD EPYC).", "r²SCAN single point, 2 runs (6 atoms): 7 s (72 k-points, spin-polarised) and 24 s (405 k-points) on 4 vCPUs (Intel Xeon).", "r²SCAN relaxation (6 atoms, 72 k-points, 6 steps): 11 s on 4 vCPUs (Intel Xeon).", "r²SCAN single point with band energies, 3 runs (6 atoms, 96 k-points): from 7 s (bands at 30 k-points) to 14 s (bands at 166 k-points) on 4 vCPUs (Intel Xeon), summing to 29 s.", "Together these used 5.6 vCPU-minutes."]}}